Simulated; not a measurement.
{"material": "amorphous SiO₂/largely crystalline HfO₂ with an oxide layer of 75% Mo and 25% Ti", "family": "dipole layers between amorphous silica and largely crystalline hafnia", "design": {"dopant": "Mo", "codopant": "Ti", "share": 25}, "added_cations_1e14_per_cm2": {"Mo": 5.44, "Ti": 1.81}, "method": "Learned potentials made this structure. NEP89 quenched the two films, and PET-MAD relaxed them, and then, with every mass set to 25 u, melted the middle of the stack at 5000 K, held it at 3200 K for 4.5 ps, cooled it to 1400 K in 9 ps and then to 100 K, and relaxed it. r²SCAN at 500 eV (PAW, Γ point, dipole correction) then relaxed it for up to 12 steps, towards 0.12 eV/Å. Atoms tagged 0 stayed where the potentials put them, and those tagged 2 moved as one body. The undoped stacks' and crystalline oxides' values were calculated beforehand in the DFT code, with the same PAW files. A threshold shift is the vacuum step of a blank, which is the same stack with a layer of HfO₂, less this stack's.", "check_against_measurements": "This method missed its check: for six elements, differences between mean shifts were 0.32 V off, where 0.25 was allowed and predicting no change gives 0.44. That supports a large change's direction, and not its size. The other quantities are unchecked. No measured shift was compared for Mo. Measured with Ti alone, in other stacks: about +0.25 V for 1 nm of its oxide (Maeng et al., Applied Physics Letters 96, 082905, 2010).", "limits": "There is no silicon channel, gate metal or fixed charge, and the layer was put at the interface by hand. The potentials have no explicit long-range electrostatics. PET-MAD's energies favour large dipoles more than r²SCAN's do, so it probably exaggerates differences between layers. The slab's free faces can set its gap. The melt's height is fixed by an assumed volume for each oxide, which the added thickness mostly repeats.", "note": "This is one small glass. Its step scatters from glass to glass by 0.6 to 1.2 V, depending on the layer, so only the mean of many is a prediction. A state's shares are as the DFT code divides it among the atoms, and another division would give other shares.", "zero_of_the_shifts": "The blank only adds HfO₂ to HfO₂, which should shift nothing, yet its vacuum step lies 0.26 ± 0.05 V from that of the stack with no layer, for an unknown cause. So the zero of these shifts is unsure by about that much, and those from the blank were mostly more negative than the measured ones.", "threshold_shift_of_all_cells_V": {"mean": -0.298, "standard_error": 0.073, "cells": 119, "mean_from_the_stack_with_no_layer": -0.015}, "r2SCAN": {"vacuum_step_hafnia_less_silica_eV": -0.945, "slab_gap_eV": 2.028, "highest_filled_state_shares": {"Si": 0.0, "O": 0.96, "Hf": 0.04, "Ti": 0.0, "Mo": 0.0}, "lowest_empty_state_shares": {"Si": 0.02, "O": 0.39, "Hf": 0.0, "Ti": 0.05, "Mo": 0.54}, "threshold_shift_V": -0.563, "largest_force_left_eV_per_angstrom": 0.063, "dopants": {"Mo": {"effective_coordination_number": 4.29, "oxygen_bond_angstrom": 1.82, "share_of_its_oxygens_on_Si": 0.11, "share_of_its_oxygens_on_Hf": 0.57}, "Ti": {"effective_coordination_number": 4.18, "oxygen_bond_angstrom": 1.846, "share_of_its_oxygens_on_Si": 0.33, "share_of_its_oxygens_on_Hf": 0.33}}, "Si_O_Si_bridges": 45, "oxygens_on_one_Si": 6, "O_O_bonds": 0}, "structure_from_the_learned_potentials": {"cell_angstrom": [10.5, 10.5, 31.0], "elements": "Si O O O O O O Si O Si O O Si O Si Si O O O O O O O Si O Si Si Si O Si O O Si O Si O O O Si Si O O O O O O Si Si O O O O O O Si Si O O O O O Si Si O O O O Si O Si O Si O Hf Hf O Hf Hf Hf O O Hf Hf O O Hf Hf O Hf O O O O O O O Hf O Hf Hf O O O Hf O O O O O O Hf O O Hf O O O Hf O O O Hf O O O Hf O Hf O O O O O O O Hf Hf O Hf Hf O O O O O O O O Ti O O O O O O O O O Mo O Mo O Mo O O O Ti Mo O O Mo Mo O O", "tags": "000101010101000101100110101010011100000101101001111000110010110010111110122221212221221211212122211112212211221111111222222112211121212112212111111111111111111111111111111111", "positions_angstrom": [[4.192, 7.309, 6.584], [10.113, 2.678, 7.26], [5.676, 0.878, 5.462], [4.386, 4.478, 12.413], [7.445, 2.252, 6.968], [4.146, 7.113, 12.356], [2.158, 2.069, 6.739], [5.061, 8.439, 12.076], [2.629, 6.923, 6.357], [10.368, 2.438, 12.368], [1.363, 6.406, 8.685], [2.417, 5.427, 10.984], [7.486, 5.762, 8.919], [6.693, 7.176, 8.806], [5.198, 10.013, 6.282], [8.6, 0.257, 10.092], [8.448, 8.192, 6.718], [7.637, 5.198, 10.41], [8.948, 7.192, 11.686], [10.499, 6.681, 6.317], [5.989, 3.708, 5.595], [3.585, 2.598, 10.86], [0.95, 7.494, 11.155], [3.377, 1.341, 7.535], [1.887, 10.392, 12.299], [1.363, 6.176, 7.057], [0.25, 10.308, 12.358], [5.959, 2.256, 6.345], [4.191, 9.8, 12.29], [1.162, 3.162, 7.421], [6.44, 9.789, 7.303], [8.644, 4.928, 12.822], [1.129, 6.115, 10.274], [9.979, 10.408, 10.924], [8.837, 1.728, 7.565], [5.156, 6.067, 6.225], [8.263, 9.516, 9.121], [6.666, 4.734, 7.965], [5.213, 7.354, 9.423], [9.924, 4.935, 13.828], [4.788, 8.552, 5.678], [6.002, 2.412, 12.2], [4.798, 5.96, 10.153], [4.737, 2.256, 7.445], [7.379, 0.458, 11.125], [1.644, 3.34, 8.976], [6.424, 5.077, 6.371], [7.398, 1.56, 12.318], [4.158, 0.406, 17.194], [6.212, 5.902, 14.06], [0.323, 3.688, 13.286], [8.926, 6.031, 8.235], [8.643, 1.626, 9.173], [3.774, 10.405, 6.951], [4.459, 2.882, 12.189], [8.854, 5.596, 11.371], [4.245, 7.67, 8.182], [7.83, 5.786, 5.87], [5.327, 8.53, 10.496], [1.404, 4.589, 6.734], [9.69, 7.196, 20.119], [10.386, 7.502, 12.398], [8.938, 6.659, 6.725], [8.978, 0.225, 6.953], [8.759, 2.456, 11.996], [2.813, 1.052, 9.032], [10.293, 5.217, 10.647], [2.219, 2.253, 10.052], [0.968, 2.219, 11.141], [3.919, 5.737, 11.505], [6.322, 8.694, 13.02], [8.029, 9.513, 7.511], [6.579, 6.541, 19.542], [9.573, 1.549, 25.111], [4.326, 9.382, 24.01], [0.827, 7.944, 25.534], [6.074, 1.547, 25.111], [2.505, 0.392, 21.309], [9.573, 6.798, 25.11], [2.833, 9.7, 19.797], [2.575, 8.266, 23.717], [7.823, 9.385, 24.013], [2.575, 6.795, 25.107], [4.509, 1.565, 21.072], [0.821, 5.503, 25.476], [0.824, 4.132, 24.008], [9.47, 5.687, 21.443], [7.819, 5.505, 25.483], [9.685, 0.432, 21.392], [4.513, 8.173, 18.035], [7.826, 2.698, 25.537], [7.864, 9.525, 21.927], [6.075, 3.018, 23.722], [6.818, 0.114, 16.512], [7.826, 7.947, 25.538], [4.324, 7.944, 25.536], [7.823, 4.135, 24.011], [0.829, 1.7, 21.444], [5.963, 5.07, 18.273], [3.558, 8.957, 16.577], [4.298, 9.658, 21.912], [2.575, 3.015, 23.716], [4.322, 2.694, 25.536], [6.027, 5.584, 21.351], [7.82, 0.256, 25.486], [9.562, 0.296, 23.526], [7.673, 6.837, 21.744], [4.772, 10.217, 14.693], [0.827, 2.694, 25.535], [2.57, 0.291, 23.525], [2.709, 5.676, 21.34], [2.13, 4.082, 20.196], [4.254, 4.31, 21.87], [4.258, 8.407, 20.019], [1.955, 7.851, 17.152], [7.936, 4.09, 18.158], [7.883, 4.319, 21.795], [0.825, 9.382, 24.009], [9.573, 8.27, 23.722], [6.07, 0.295, 23.526], [0.821, 0.253, 25.478], [4.324, 4.133, 24.008], [2.571, 5.541, 23.524], [7.769, 1.559, 21.377], [9.858, 4.119, 20.164], [6.075, 6.796, 25.11], [6.068, 5.544, 23.524], [6.097, 0.313, 21.458], [6.06, 9.371, 20.032], [0.844, 5.302, 21.976], [4.325, 0.253, 25.481], [4.31, 7.68, 15.249], [6.076, 8.269, 23.722], [2.404, 1.798, 19.479], [9.562, 5.545, 23.525], [8.073, 3.036, 20.031], [7.856, 8.176, 20.222], [9.574, 3.02, 23.722], [2.575, 1.546, 25.108], [4.039, 3.212, 19.975], [4.324, 5.502, 25.48], [5.016, 5.451, 16.55], [0.676, 3.253, 17.883], [0.793, 9.704, 21.853], [10.429, 1.09, 13.278], [9.738, 1.747, 19.553], [7.37, 6.114, 16.793], [8.793, 10.033, 19.754], [6.575, 9.784, 14.509], [5.64, 2.332, 15.668], [10.208, 6.322, 17.719], [6.174, 3.829, 20.098], [0.197, 6.353, 13.523], [7.431, 0.73, 13.712], [7.063, 1.416, 18.576], [7.906, 8.581, 18.021], [0.356, 9.105, 18.744], [9.48, 4.758, 15.36], [5.57, 1.501, 17.128], [6.953, 8.249, 15.467], [3.253, 0.192, 13.57], [9.519, 0.169, 16.995], [0.853, 7.528, 18.571], [4.939, 2.966, 18.124], [2.317, 10.157, 14.945], [2.086, 7.067, 19.88], [8.895, 5.227, 17.026], [0.813, 2.796, 19.506], [4.403, 6.941, 21.46], [4.289, 5.236, 19.453], [8.182, 10.323, 17.943], [5.862, 6.702, 15.482], [10.364, 8.938, 13.108], [3.628, 1.983, 13.364]]}, "structure_after_r2SCAN": {"cell_angstrom": [10.5, 10.5, 31.0], "elements": "Si O O O O O O Si O Si O O Si O Si Si O O O O O O O Si O Si Si Si O Si O O Si O Si O O O Si Si O O O O O O Si Si O O O O O O Si Si O O O O O Si Si O O O O Si O Si O Si O Hf Hf O Hf Hf Hf O O Hf Hf O O Hf Hf O Hf O O O O O O O Hf O Hf Hf O O O Hf O O O O O O Hf O O Hf O O O Hf O O O Hf O O O Hf O Hf O O O O O O O Hf Hf O Hf Hf O O O O O O O O Ti O O O O O O O O O Mo O Mo O Mo O O O Ti Mo O O Mo Mo O O", "tags": "000101010101000101100110101010011100000101101001111000110010110010111110122221212221221211212122211112212211221111111222222112211121212112212111111111111111111111111111111111", "positions_angstrom": [[4.192, 7.309, 6.584], [10.113, 2.678, 7.26], [5.676, 0.878, 5.462], [4.373, 4.559, 12.424], [7.445, 2.252, 6.968], [4.156, 7.201, 12.361], [2.158, 2.069, 6.739], [5.051, 8.537, 12.052], [2.629, 6.923, 6.357], [10.365, 2.52, 12.319], [1.363, 6.406, 8.685], [2.402, 5.53, 11.018], [7.486, 5.762, 8.919], [6.693, 7.176, 8.806], [5.198, 10.013, 6.282], [8.597, 0.264, 10.088], [8.448, 8.192, 6.718], [7.644, 5.24, 10.427], [8.938, 7.266, 11.692], [10.499, 6.681, 6.317], [5.989, 3.708, 5.595], [3.594, 2.671, 10.825], [0.92, 7.606, 11.08], [3.377, 1.341, 7.535], [1.869, 10.539, 12.327], [1.363, 6.176, 7.057], [0.244, 10.398, 12.358], [5.959, 2.256, 6.345], [4.139, 9.863, 12.282], [1.162, 3.162, 7.421], [6.44, 9.789, 7.303], [8.694, 5.015, 12.858], [1.119, 6.187, 10.276], [9.977, 10.439, 10.914], [8.837, 1.728, 7.565], [5.156, 6.067, 6.225], [8.263, 9.516, 9.121], [6.666, 4.734, 7.965], [5.213, 7.354, 9.423], [10.032, 5.032, 13.788], [4.788, 8.552, 5.678], [6.011, 2.52, 12.108], [4.795, 5.982, 10.174], [4.737, 2.256, 7.445], [7.383, 0.524, 11.112], [1.644, 3.34, 8.976], [6.424, 5.077, 6.371], [7.416, 1.695, 12.238], [4.406, 0.806, 17.102], [6.339, 6.128, 13.952], [0.372, 3.755, 13.227], [8.926, 6.031, 8.235], [8.643, 1.626, 9.173], [3.774, 10.405, 6.951], [4.466, 2.975, 12.153], [8.854, 5.665, 11.39], [4.245, 7.67, 8.182], [7.83, 5.786, 5.87], [5.304, 8.566, 10.464], [1.404, 4.589, 6.734], [10.057, 7.597, 20.009], [10.395, 7.6, 12.354], [8.938, 6.659, 6.725], [8.978, 0.225, 6.953], [8.771, 2.588, 11.895], [2.813, 1.052, 9.032], [10.29, 5.292, 10.655], [2.232, 2.265, 10.045], [0.975, 2.241, 11.12], [3.908, 5.82, 11.53], [6.325, 8.881, 12.948], [8.029, 9.513, 7.511], [6.931, 6.922, 19.444], [9.936, 1.972, 24.997], [4.688, 9.805, 23.896], [1.19, 8.366, 25.42], [6.437, 1.97, 24.998], [2.862, 0.761, 21.19], [9.936, 7.221, 24.996], [3.192, 10.071, 19.678], [2.938, 8.688, 23.604], [8.186, 9.808, 23.899], [2.938, 7.218, 24.993], [4.909, 1.964, 20.988], [1.184, 5.925, 25.363], [1.187, 4.554, 23.894], [9.848, 6.076, 21.33], [8.182, 5.928, 25.37], [10.002, 0.792, 21.243], [4.863, 8.55, 17.927], [8.188, 3.12, 25.423], [8.248, 9.93, 21.802], [6.438, 3.44, 23.608], [6.964, 0.316, 16.428], [8.188, 8.369, 25.424], [4.687, 8.366, 25.422], [8.186, 4.558, 23.897], [1.17, 2.084, 21.312], [6.278, 5.438, 18.19], [3.853, 9.332, 16.511], [4.653, 10.049, 21.79], [2.937, 3.438, 23.602], [4.685, 3.117, 25.422], [6.386, 5.982, 21.252], [8.182, 0.678, 25.372], [9.925, 0.719, 23.412], [8.038, 7.24, 21.638], [4.863, 10.459, 14.641], [1.19, 3.116, 25.421], [2.933, 0.714, 23.411], [3.063, 6.065, 21.219], [2.486, 4.479, 20.072], [4.615, 4.709, 21.763], [4.621, 8.788, 19.919], [2.281, 8.187, 17.1], [8.262, 4.469, 18.079], [8.256, 4.724, 21.677], [1.188, 9.804, 23.895], [9.936, 8.692, 23.608], [6.432, 0.717, 23.412], [1.184, 0.675, 25.365], [4.687, 4.555, 23.895], [2.934, 5.964, 23.41], [8.104, 1.958, 21.262], [10.222, 4.535, 20.023], [6.438, 7.218, 24.996], [6.431, 5.967, 23.41], [6.463, 0.704, 21.346], [6.418, 9.748, 19.916], [1.206, 5.653, 21.866], [4.688, 0.675, 25.367], [4.562, 7.99, 15.183], [6.438, 8.691, 23.608], [2.813, 2.167, 19.453], [9.925, 5.968, 23.411], [8.44, 3.443, 19.936], [8.206, 8.548, 20.101], [9.937, 3.442, 23.608], [2.937, 1.969, 24.995], [4.392, 3.589, 19.902], [4.687, 5.924, 25.366], [5.264, 5.747, 16.479], [1.098, 3.46, 17.813], [1.14, 10.098, 21.721], [10.351, 1.181, 13.243], [10.06, 2.148, 19.486], [7.611, 6.439, 16.675], [9.076, 10.437, 19.577], [6.67, 9.968, 14.436], [6.026, 2.663, 15.586], [10.495, 6.717, 17.599], [6.522, 4.222, 19.998], [0.287, 6.44, 13.434], [7.494, 0.92, 13.657], [7.35, 1.741, 18.41], [8.246, 8.848, 17.903], [0.7, 9.518, 18.646], [9.708, 4.925, 15.351], [5.854, 1.861, 17.054], [7.24, 8.479, 15.317], [3.28, 0.327, 13.557], [9.725, 0.478, 16.805], [1.146, 7.92, 18.498], [5.252, 3.346, 18.029], [2.406, 10.325, 14.97], [2.392, 7.454, 19.798], [9.17, 5.617, 16.947], [1.186, 3.145, 19.469], [4.761, 7.331, 21.356], [4.628, 5.637, 19.369], [8.401, 10.599, 17.759], [6.072, 6.962, 15.376], [10.383, 9.018, 13.099], [3.655, 2.12, 13.345]]}, "run_times": ["melt and quench of 2 cells with the learned potential PET-MAD, 64 runs (174 atoms): 2,381 to 6,620 s each on 4 vCPUs (AMD EPYC, Intel Xeon).", "r²SCAN relaxation, 127 runs (174 atoms): 99 to 1,526 s each on 16 vCPUs (AMD EPYC, Intel Xeon).", "HSE06 single point, 4 runs (174 atoms): 614 to 946 s each on 16 vCPUs (AMD EPYC, Intel Xeon)."]}